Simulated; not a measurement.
{"formula": "GaS", "space_group": "P6_3/mmc", "property": "the elastic constants, and the bulk, shear and Young's moduli", "method": {"name": "small strains, starting from the crystal as relaxed in vdW-DF2", "program": "VASP 6.6.1", "run_in": "vdW-DF2", "as_run": ["VASP strained the relaxed crystal, in vdW-DF2."], "by_quantity": ["bulk modulus: vdW-DF2, Hill's mean"], "in_general": "The cell is strained slightly along each independent direction, its atoms are relaxed, and the elastic constants are read from the stresses, in the ground state's own method and magnetic order. The moduli are Hill's means for a dense polycrystal at 0 K. They say how a perfect crystal gives at first, and nothing of when it yields or breaks. Our DFT code, VASP or ABINIT gives the forces and stresses, and our own scripts fit the constants to them. Outside our DFT code they also relax the atoms, and they correct VASP's stress for its cutoff."}, "notes": ["VASP strained the relaxed crystal, in vdW-DF2."], "caution": "Some of these results are doubtful; see the notes after them.", "values": {"bulk_modulus_in_GPa": 28, "shear_modulus_in_GPa": 14, "Young's_modulus_in_GPa": 37}, "structure": {"cell": {"a": 3.75, "c": 16.019}, "sites": [["Ga", "4f", "1/3", "2/3", 0.171], ["S", "4f", "1/3", "2/3", 0.6035]], "relaxed_in": "vdW-DF2", "starting_structure": "a measured one from the Crystallography Open Database"}, "notes_on_the_results": {"notes": ["Elastic constants in GPa (atoms relaxed under strains of about 1%, x along a and y in the plane of a and b): C₁₁ = 88.4, C₁₂ = 21.4, C₁₃ = 8.1, C₃₃ = 32.5, C₄₄ = 4.3.", "A polycrystal, by Hill's mean: bulk modulus 27.9 GPa, shear modulus 14.3 GPa, Young's modulus 36.6 GPa, Poisson's ratio 0.28. The crystal is so anisotropic that the mean is only a rough guide, since Reuss's and Voigt's bounds put the shear modulus between 8.7 and 19.9 GPa."]}, "run_times": {"this_calculation": ["The learned potential PET-OMat, finite-difference Hessian to precondition DFT's relaxation, 5 runs (8 atoms): 10 to 13 s each on 4 vCPUs (AMD EPYC), summing to 57 s.", "VASP, vdW-DF2 relaxation in a fixed cell for the elastic constants, 5 runs (8 atoms, 363 k-points): from 90 s (2 steps) to 7.1 min (3 steps) on 16 vCPUs, summing to 18 min.", "VASP, vdW-DF2 single point for the elastic constants (8 atoms, 363 k-points): 55 s on 16 vCPUs (AMD EPYC).", "Together these used 5.0 vCPU-hours."]}}